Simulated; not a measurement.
{"material": "amorphous Zn₆₈Sn₃₂ oxide", "family": "amorphous oxide semiconductors", "design": {"base": "Zn", "second": "Sn", "second_percent": 32, "third": null, "third_percent": 0, "fourth": null, "fourth_percent": 0}, "nominal_atomic_percent": {"O": 56.9, "Sn": 13.79, "Zn": 29.31}, "method": "One cell of this glass, which learned potentials quenched from the melt and DFT then relaxed. One cell's values scatter about the glass's. Springs kept the hot anions from pairing. So fast a quench leaves more disorder than a real glass has, and the composition may really crystallise or unmix. VASP then calculated the cells in r²SCAN+rVV10 at one k-point, without spin. A cell counts as relaxed if no force is over 0.15 eV/Å. A learned potential proposes how the ions follow a strain or a field, and directions in which it slides are pinned. That can leave one cell's modulus a fifth too high. The moduli are Voigt's averages, an upper bound. Neighbours are counted within 1.32 times the cation's usual distance to its three nearest anions, and their means are over the cations. The mean bond length averages each kind of bond's median. The formation energy is from the elements' crystals and molecules, whose runs had their own cutoff and k-meshes, with no correction. The electrons' responses are plain r²SCAN's. ε∞ is from our DFT code, by perturbation theory on a 3×3×3 mesh, with the cells as VASP had relaxed them. The ions' part of κ is VASP's, with Born charges from a finite field at one k-point. The spectrum is VASP's, of independent electrons on a 3×3×3 mesh, with the empty bands raised by HSE06's shift. Tauc's line is fitted where α is 30,000 to 200,000 per cm, and no gap is given where it ends well below the cells' lowest transitions. The index is at 633 nm, from our DFT code's ε∞, with that spectrum's dispersion.", "check_against_measurements": {"summary": "Against measurements on dense films and bulk glasses of oxides and oxynitrides, this method's mean error, and its root-mean-square error in a change, were: density 1% low and 5% (45 cases); Young's modulus 18% low and 21% (29 cases); index 1% high and 3% (34 cases); dielectric constant κ 3% low and 37% (76 cases); Tauc gap 13% low and 23% (31 cases, and 1 with no value). Over amorphous materials of all sorts, they were 1% high and 2% for 50 bond lengths, and 1% high and 13% for 53 coordination numbers. No formation energy or thermal conductivity was compared. Those cases had ε∞ from VASP's finite field at one k-point, so the index and κ with our DFT code's ε∞ haven't been compared with measurements.", "properties": {"density": {"bar": "met", "least_change_taken_as_resolved": "12%"}, "Young's modulus": {"bar": "missed, with an error in a change of 21% (23% among films), against a bar of 11% and 64% for predicting no change", "least_change_taken_as_resolved": "26%"}, "refractive index": {"bar": "missed, with an error in a change of 4.1% among films, against a bar of 3.5% and 19% for predicting no change", "least_change_taken_as_resolved": "7%"}, "dielectric constant κ": {"bar": "missed, with an error in a change of 37% (45% among films), against a bar of 15% and 90% for predicting no change", "least_change_taken_as_resolved": "57%"}, "mean bond length": {"bar": "missed, with an error in a change of 2.7% among films, against a bar of 2% and 22% for predicting no change", "least_change_taken_as_resolved": "4%"}, "mean coordination number": {"bar": "missed, with an error in a change of 13% (15% among films), against a bar of 10% and 69% for predicting no change", "least_change_taken_as_resolved": "17%"}}}, "atoms_in_the_cell": {"O": 58, "Sn": 14, "Zn": 30}, "density_g_per_cm3": 6.341, "youngs_modulus_gpa": 123.741, "mean_coordination": 5.0, "mean_bond_length_angstrom": 2.038, "formation_energy_ev_per_atom": -1.639, "static_dielectric_constant": 16.561, "refractive_index": 2.2, "bulk_modulus_gpa": 118.627, "shear_modulus_gpa": 46.654, "electronic_dielectric_constant": 4.514, "hse06_gap_between_levels_at_gamma_ev": 2.043, "failures": [], "structure_from_the_learned_potential": {"cubic_cell_side_angstrom": 10.622, "positions_angstrom": {"O": [[6.989, 6.956, 4.777], [8.995, 4.999, 5.552], [3.385, 1.171, 3.565], [8.378, 8.327, 2.466], [4.823, 1.018, 6.098], [9.757, 5.462, 8.108], [1.354, 10.582, 9.767], [0.571, 8.114, 1.472], [6.44, 5.654, 2.419], [6.22, 4.054, 5.215], [9.84, 2.161, 8.817], [1.302, 0.433, 4.988], [2.44, 1.406, 7.514], [2.418, 8.736, 4.007], [5.144, 8.698, 7.048], [3.092, 3.403, 5.644], [3.218, 9.738, 1.733], [3.353, 6.309, 2.068], [2.332, 4.732, 8.803], [0.435, 3.36, 6.497], [6.687, 0.045, 1.528], [10.439, 8.065, 8.691], [9.579, 1.514, 4.319], [7.308, 10.118, 8.032], [5.651, 8.213, 2.214], [8.899, 9.789, 10.46], [4.102, 6.847, 5.124], [9.335, 5.898, 2.928], [10.037, 8.189, 5.201], [0.946, 3.606, 3.607], [1.216, 6.377, 4.056], [4.275, 1.4, 0.933], [10.165, 3.628, 0.758], [2.963, 7.667, 9.537], [2.324, 9.048, 6.884], [7.71, 4.06, 8.724], [5.227, 9.64, 4.202], [7.806, 10.035, 5.034], [5.219, 5.922, 10.59], [8.262, 3.363, 3.12], [4.013, 3.846, 3.188], [10.409, 9.806, 3.192], [7.155, 1.588, 9.769], [9.044, 1.384, 1.378], [8.384, 6.587, 0.075], [1.106, 1.323, 1.868], [7.72, 7.258, 7.383], [7.841, 2.417, 6.614], [5.301, 5.596, 7.696], [0.682, 6.026, 10.61], [1.112, 6.309, 6.639], [4.737, 2.966, 8.405], [9.919, 10.557, 7.132], [6.075, 1.678, 3.591], [6.172, 3.471, 0.9], [4.731, 10.471, 9.403], [2.983, 3.902, 0.809], [6.282, 8.361, 10.024]], "Sn": [[10.349, 7.635, 3.236], [4.698, 2.699, 4.731], [4.891, 0.179, 2.522], [9.288, 3.695, 7.33], [2.247, 7.516, 5.601], [10.145, 2.586, 2.605], [6.825, 10.274, 10.059], [4.737, 4.748, 1.533], [7.668, 5.107, 3.975], [6.618, 7.068, 0.896], [6.922, 8.695, 3.763], [9.914, 10.308, 5.157], [1.784, 10.392, 3.061], [5.781, 6.961, 6.406]], "Zn": [[2.362, 5.007, 3.209], [1.379, 4.213, 10.484], [1.567, 8.901, 8.652], [7.963, 5.991, 8.854], [4.586, 8.549, 8.91], [8.84, 8.917, 7.992], [2.861, 2.391, 1.96], [7.737, 2.039, 4.715], [4.004, 7.765, 3.239], [1.458, 2.365, 5.191], [9.941, 8.016, 10.567], [10.423, 0.588, 0.083], [2.827, 3.405, 7.554], [6.2, 3.795, 7.408], [8.323, 1.108, 7.958], [0.885, 6.14, 8.588], [9.496, 6.764, 6.517], [4.349, 1.123, 8.016], [2.973, 0.054, 6.069], [8.569, 2.947, 10.217], [8.767, 10.133, 1.847], [6.171, 10.206, 6.306], [9.712, 5.49, 1.055], [0.411, 4.925, 5.233], [7.109, 2.154, 1.891], [3.116, 0.09, 10.596], [5.338, 2.469, 10.151], [0.694, 1.037, 8.073], [3.936, 5.776, 9.103], [2.173, 7.167, 0.716]]}}, "structure_relaxed_by_dft": {"cubic_cell_side_angstrom": 10.602, "positions_angstrom": {"O": [[6.966, 6.949, 4.757], [8.978, 4.998, 5.569], [3.389, 1.148, 3.585], [8.35, 8.297, 2.429], [4.828, 1.037, 6.089], [9.746, 5.444, 8.141], [1.326, 10.588, 9.739], [0.586, 8.12, 1.468], [6.436, 5.65, 2.421], [6.193, 4.071, 5.206], [9.816, 2.115, 8.872], [1.294, 0.416, 4.982], [2.443, 1.407, 7.456], [2.417, 8.726, 4.008], [5.114, 8.671, 7.02], [3.075, 3.437, 5.598], [3.206, 9.7, 1.73], [3.348, 6.254, 2.063], [2.315, 4.725, 8.775], [0.434, 3.324, 6.522], [6.68, 0.018, 1.535], [10.417, 8.043, 8.661], [9.574, 1.516, 4.319], [7.255, 10.106, 8.006], [5.62, 8.199, 2.212], [8.862, 9.78, 10.393], [4.076, 6.803, 5.113], [9.318, 5.89, 2.939], [10.041, 8.182, 5.193], [0.944, 3.611, 3.628], [1.219, 6.374, 4.044], [4.285, 1.374, 0.95], [10.157, 3.614, 0.757], [2.943, 7.645, 9.52], [2.323, 9.034, 6.878], [7.678, 4.067, 8.704], [5.212, 9.618, 4.217], [7.802, 10.021, 5.005], [5.243, 5.918, 10.567], [8.255, 3.361, 3.121], [4.009, 3.799, 3.145], [10.378, 9.788, 3.172], [7.108, 1.593, 9.735], [9.016, 1.383, 1.38], [8.387, 6.578, 0.081], [1.133, 1.36, 1.895], [7.714, 7.251, 7.358], [7.827, 2.418, 6.607], [5.282, 5.575, 7.683], [0.711, 6.003, 0.021], [1.094, 6.285, 6.623], [4.707, 2.967, 8.388], [9.877, 10.545, 7.124], [6.073, 1.667, 3.593], [6.221, 3.468, 0.886], [4.69, 10.438, 9.39], [3.12, 3.817, 0.662], [6.263, 8.343, 10.003]], "Sn": [[10.335, 7.621, 3.225], [4.689, 2.687, 4.725], [4.883, 0.16, 2.526], [9.267, 3.698, 7.333], [2.234, 7.505, 5.6], [10.135, 2.577, 2.602], [6.775, 10.262, 10.037], [4.762, 4.736, 1.519], [7.653, 5.095, 3.979], [6.628, 7.074, 0.907], [6.911, 8.684, 3.746], [9.896, 10.289, 5.149], [1.773, 10.376, 3.047], [5.765, 6.933, 6.39]], "Zn": [[2.414, 4.995, 3.312], [1.422, 4.196, 10.493], [1.556, 8.912, 8.645], [7.944, 6.003, 8.846], [4.566, 8.515, 8.887], [8.803, 8.916, 7.991], [2.867, 2.403, 1.949], [7.728, 2.018, 4.709], [3.981, 7.732, 3.225], [1.454, 2.344, 5.196], [9.936, 8.013, 10.54], [10.289, 0.693, 10.52], [2.809, 3.415, 7.517], [6.179, 3.769, 7.391], [8.279, 1.114, 7.968], [0.897, 6.134, 8.59], [9.527, 6.773, 6.543], [4.329, 1.119, 8.01], [3.0, 0.031, 6.022], [8.467, 3.004, 10.231], [8.792, 10.105, 1.811], [6.155, 10.184, 6.284], [9.72, 5.478, 1.064], [0.401, 4.901, 5.215], [7.103, 2.127, 1.899], [3.072, 0.091, 10.585], [5.279, 2.486, 10.149], [0.695, 1.046, 8.001], [3.931, 5.732, 9.107], [2.192, 7.16, 0.727]]}}, "run_times": ["r²SCAN response to a field in our DFT code, 4 runs (100 to 102 atoms): 26 to 31 s each on one H100."]}